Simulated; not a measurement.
{"formula": "Sc6MnPd5", "space_group": "Immm", "property": "electric field gradients and quadrupole couplings", "method": {"name": "r²SCAN", "program": "our DFT code", "known_error": "In our tests on 74 crystals, none a known magnet or with a U, 83 quadrupole couplings lay typically 10% from the measured ones, but small ones can be far off, and in four salts with nearly degenerate d orbitals Fe's Mössbauer splittings were mostly 1.6 to 3 times too large."}, "notes": ["The gradients are for atoms at rest. Vzz is the tensor's principal value of largest size. A coupling is the size of eQVzz/h, for the isotope's tabulated quadrupole moment Q (Stone, IAEA, INDC(NDS)-0833, 2021). A site's number counts its element's sites in the structure's order.", "The gradients are those of the magnetic state, whose order, uneven filling of the orbitals or slight distortion can give a site a gradient or an asymmetry that the structure's symmetry forbids. Where it makes a site's atoms differ, the largest is given. An NQR line leaves out the hyperfine field of that order, which would split it.", "The remaining notes are on the crystal's structure and ground state.", "r²SCAN can give a metal moments that are too large, or that the real one lacks, and can choose the wrong order."], "caution": "Some of these results are doubtful; see the notes after them.", "structure": {"cell": {"a": 4.673, "b": 6.617, "c": 14.103}, "sites": [["Sc", "4g", 0, 0.2602, 0], ["Sc", "8l", 0, 0.2468, 0.3302], ["Mn", "2b", 0, 0.5, 0.5], ["Pd", "2c", 0.5, 0.5, 0], ["Pd", "4i", 0, 0, 0.1519], ["Pd", "4j", 0.5, 0, 0.3283]], "relaxed_in": "r²SCAN", "starting_structure": "a calculated one from the Alexandria database"}, "values": {"sites": {"Sc1": {"Vzz_1e21_V_per_m2": -0.92, "asymmetry": 0.43, "Vzz_axis": "along c", "isotope": "45Sc", "quadrupole_coupling_size_MHz": 4.91, "highest_NQR_line_MHz": 1.03}, "Sc2": {"Vzz_1e21_V_per_m2": 0.52, "asymmetry": 0.08, "Vzz_axis": "along its bonds to Mn and Pd", "isotope": "45Sc", "quadrupole_coupling_size_MHz": 2.75, "highest_NQR_line_MHz": 0.588}, "Mn": {"Vzz_1e21_V_per_m2": -1.13, "asymmetry": 0.64, "isotope": "55Mn", "quadrupole_coupling_size_MHz": 8.99, "highest_NQR_line_MHz": 2.52}, "Pd1": {"Vzz_1e21_V_per_m2": -5.16, "asymmetry": 0.72, "isotope": "105Pd", "quadrupole_coupling_size_MHz": 82.3, "highest_NQR_line_MHz": 22.8}, "Pd2": {"Vzz_1e21_V_per_m2": 3.62, "asymmetry": 0.98, "isotope": "105Pd", "quadrupole_coupling_size_MHz": 57.7, "highest_NQR_line_MHz": 15.3}, "Pd3": {"Vzz_1e21_V_per_m2": null}}}, "ground_state": {"method": "r²SCAN", "program": "our DFT code", "energy_above_hull_meV_per_atom": 31, "magnetic_order": "antiferromagnetic"}, "notes_on_the_results": {"notes": ["In 10²¹ V/m², Vzz comes out as −0.31 (asymmetry 0.97) at Pd3. That isn't given as a value, since it changes much with the k-points.", "The gradient at Pd1 and Pd2 is what is left of large parts that cancel. In our repeats of gradients over 0.3 × 10²¹ V/m² that passed our other checks, our DFT code's and VASP's sizes differed by over a quarter at 3 of 36 sites of Pd and 12 of 55 of Pt.", "At Mn, Pd1 and Pd2, a coarser mesh of k-points may change the gradient by up to a quarter, or by 0.04 × 10²¹ V/m² where it is small.", "Where the asymmetry is near 1, Vzz's sign and axis say little."]}, "run_times": {"this_property": ["Our DFT code, r²SCAN single point with electric field gradients, 2 runs (24 atoms, spin-polarised): 1.7 min (216 k-points) and 2.0 min (420 k-points) on 16 vCPUs (AMD EPYC)."]}}